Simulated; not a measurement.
{"formula": "RuTe2", "space_group": "Pnnm", "property": "pair of antisites", "of": {"defect": "Ru and Te on each other's sites", "charge": 0}, "method": {"name": "r²SCAN supercell, relaxed in a fixed cell", "program": "dft", "known_error": "It wasn't checked against measurement; in our tests larger cells changed it by up to 0.52 eV, and may change it by more where the two atoms aren't neighbours or leave their sites."}, "notes": ["Two nearby atoms of unlike elements, from among Ru and Te, were exchanged in a supercell of 72 atoms that repeats every 12.5 Å, and all atoms were relaxed in the fixed cell.", "Only the neutral defect was calculated, though in a crystal with a gap a charged one may cost less.", "The values leave out spin–orbit coupling."], "caution": "The crystal's structure or ground state is in some doubt; see the notes after the results.", "structure": {"cell": {"a": 5.334, "b": 6.441, "c": 4.039}, "sites": [["Ru", "2a", 0, 0, 0], ["Te", "4g", 0.2196, 0.3671, 0]], "relaxed_in": "r²SCAN", "starting_structure": "a measured one from the Crystallography Open Database"}, "values": {"energy_to_exchange_two_nearby_atoms_eV": 4.94}, "ground_state": {"method": "r²SCAN", "program": "dft", "energy_above_hull_meV_per_atom": 0, "magnetic_order": "none"}, "notes_on_the_results": {"notes": ["The cheapest pair is Ru–Te (2.64 Å), whose exchange takes 4.94 eV.", "The mean distance to the atoms that were nearest to each site goes from 2.65 to 2.99 Å with Te on Ru's site (1 Ru and 5 Te, which end at 2.39 to 3.50 Å) and from 2.71 to 2.49 Å with Ru on Te's site (2 Te and 2 Ru, which end at 2.39 to 2.58 Å). Those atoms are each site's nearest before the swap, and needn't be so afterwards. The distances that shorten by 0.4 Å or more, to under 3.6 Å, are 2 Ru–Te from 3.82 to 3.29 Å. In all, 1 Te and 1 Ru move by 0.6 to 0.9 Å.", "The crystal's gap in r²SCAN is 0.52 eV, and the swap leaves 2.0 electrons in it, about 0.1 eV above the valence band.", "A learned potential (PET-OMat) finds that Ru–Te (2.64 Å) goes back, so DFT started that pair from the undistorted crystal. Also relaxed: Ru–Te (2.65 Å), 0.49 eV higher.", "The remaining notes are on the crystal's structure and ground state.", "Without spin–orbit coupling, a narrow gap in r²SCAN of a compound of Sb, Te, Hg or Tl can be too wide as well as too narrow."]}, "run_times": {"this_property": ["The learned potential PET-OMat, relaxations of a supercell with an antisite pair (72 atoms, 2 defect positions): 36 s on 16 vCPUs (Intel Xeon).", "r²SCAN relaxation in a fixed cell, 3 runs (72 atoms, 9 k-points): from 46 s (4 steps) to 2.9 min (7 steps) on 16 vCPUs, summing to 5.3 min.", "r²SCAN single point, 5 runs (72 atoms): from 39 s (3×3×3 k-mesh) to 73 s (9 k-points, spin-polarised) on 16 vCPUs (AMD EPYC), summing to 5.2 min.", "r²SCAN single point, 2 runs (6 atoms): 7 s (108 k-points) and 11 s (324 k-points) on 4 vCPUs (Intel Xeon).", "Together these used 3.0 vCPU-hours.", "Its runs, timed or not, include those on the perfect crystal."]}}